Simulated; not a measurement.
{"formula": "ZrSi64", "space_group": "P-43m", "property": "relaxed structure and formation energy", "method": {"name": "r²SCAN", "program": "dft", "known_error": "On alloys and other crystals with few anions or none in our tests, it missed measured formation enthalpies by 0.05 eV per atom and volumes by 1.5% on average. Its competing phases and elements may have used one too. Put on one zero, their energies agreed within 0.13 meV per atom in nine of ten, but about one magnetic run in fifty ended in another state."}, "notes": ["A learned potential took the relaxation's first steps, and DFT finished it. No distortion of lower symmetry was looked for, except any that an order of spins or orbitals brings, so the crystal may be unstable against one.", "The hull is built from a list of measured and predicted phases of these elements, in the same method. Most of those were relaxed by a learned potential and then loosely by DFT, which in a few left the potential's cell as it was.", "In our tests the cohesive energies of 22 transition metals missed by 0.4 eV per atom on average, and a compound carries its elements' errors in proportion.", "The states at the Fermi level are averaged over about 0.1 eV.", "A label such as Si1 counts that element's sites, in the structure's order.", "The formation energy is relative to ω-Zr (lower in r²SCAN than its usual form) and diamond Si.", "Our list of phases has no other structure of this formula, so none was compared.", "r²SCAN can give a metal moments that are too large, or that the real one lacks, and can choose the wrong order."], "structure": {"cell": {"a": 10.927}, "sites": [["Zr", "1a", 0, 0, 0], ["Si", "4e", 0.1332, 0.1332, 0.1332], ["Si", "4e", 0.2553, 0.2553, 0.2553], ["Si", "4e", 0.6251, 0.6251, 0.6251], ["Si", "4e", 0.7498, 0.7498, 0.7498], ["Si", "6f", 0.2573, 0, 0], ["Si", "6g", 0.2502, 0.5, 0.5], ["Si", "12h", 0.2501, 0.5, 0], ["Si", "12i", 0.126, 0.126, 0.6239], ["Si", "12i", 0.3762, 0.3762, 0.1237]], "relaxed_in": "r²SCAN", "before_relaxation": {"source": "a calculated one from the Open Quantum Materials Database", "space_group": "P-43m", "cell": {"a": 10.965}, "sites": [["Zr", "1a", 0, 0, 0], ["Si", "4e", 0.1336, 0.1336, 0.1336], ["Si", "4e", 0.2558, 0.2558, 0.2558], ["Si", "4e", 0.6252, 0.6252, 0.6252], ["Si", "4e", 0.7498, 0.7498, 0.7498], ["Si", "6f", 0.2568, 0, 0], ["Si", "6g", 0.2502, 0.5, 0.5], ["Si", "12h", 0.2498, 0.5, 0], ["Si", "12i", 0.1259, 0.1259, 0.6242], ["Si", "12i", 0.3763, 0.3763, 0.1234]]}}, "values": {"formation_energy_eV_per_atom": 0.033, "energy_above_hull_meV_per_atom": 64, "cohesive_energy_eV_per_atom": 4.65, "band_gap_eV": 0.0, "states_at_fermi_level_per_eV_per_atom": 0.11, "unenhanced_sommerfeld_coefficient_mJ_per_K2_per_mol_of_atoms": 0.27, "density_g_per_cm3": 2.4, "volume_Å3_per_atom": 20.07, "magnetic_order": "ferromagnetic", "kind_of_order_is_decided_in_this_method": true, "net_moment_μB_per_formula_unit": 2.17, "dimensions_of_bonding": 3, "is_polar": false, "nearest_neighbours_Å": {"Si–Si": 2.31, "Zr–Si": 2.52}, "neighbours": {"Zr": "10 Si (4 at 2.52 and 6 at 2.81 Å)", "Si1 and Si5": "4 Si at 2.31 to 2.47 Å and 1 Zr at 2.52 to 2.81 Å", "Si2, Si3, Si4, Si6, Si7, Si8 and Si9": "4 Si at 2.31 to 2.37 Å [tetrahedron]"}, "lowest_mixture_of_other_formulas": [{"formula": "Si", "share_of_atoms": 0.954}, {"formula": "ZrSi2", "space_group": "Cmcm", "share_of_atoms": 0.046, "formation_energy_eV_per_atom": -0.658, "structure_is_from": "the Materials Project"}], "energy_above_that_mixture_meV_per_atom": 64}, "run_times": {"relaxation_and_ground_state": ["The learned potential PET-MAD, first guess at the structure, which DFT may not use (65 atoms): 14 s on 4 vCPUs (AMD EPYC).", "r²SCAN single point, 7 runs: from 14 s (65 atoms, 32 k-points, light settings) to 1.7 min (65 atoms, 256 k-points, spin-polarised) on 16 vCPUs (AMD EPYC), summing to 5.3 min.", "r²SCAN single point (130 atoms, 128 k-points, spin-polarised): 3.0 min on 32 vCPUs (AMD EPYC).", "r²SCAN relaxation (65 atoms, 32 k-points, spin-polarised, 4 steps): 45 s on 16 vCPUs (AMD EPYC).", "r²SCAN single point (130 atoms, 100 k-points, spin-polarised): 39 min on 32 vCPUs (Intel Xeon).", "r²SCAN single point with band energies (65 atoms, 256 k-points, bands at 19 k-points, spin-polarised): 2.7 min on 16 vCPUs (AMD EPYC).", "Together these used 25 vCPU-hours."]}}